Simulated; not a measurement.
{"formula": "Ba3Au4In4", "space_group": "Immm", "property": "plasma frequency and Fermi velocity", "method": {"name": "r²SCAN", "program": "The DFT code and BoltzTraP2 26.3.1", "known_error": "In our tests on 28 metals, its plasma frequencies missed the measured ones by 13% in the median and were mostly too high, most of all in the magnets Fe and FeSn, at 1.7 and 2.6 times the measured."}, "notes": ["BoltzTraP2 interpolated the bands from 850 irreducible k-points. The sums over the Fermi surface are at 300 K, without spin–orbit coupling. The plasma frequency is Drude's, unscreened. All electrons are taken to have one mean free path λ, which isn't calculated. Correlations that make electrons heavier are left out."], "caution": "The crystal's structure or ground state is in some doubt; see the notes after the results.", "structure": {"cell": {"a": 4.629, "b": 4.776, "c": 28.913}, "sites": [["Ba", "2a", 0, 0, 0], ["Ba", "4j", 0.5, 0, 0.3516], ["Au", "4i", 0, 0, 0.451], ["Au", "4j", 0.5, 0, 0.1943], ["In", "4i", 0, 0, 0.2507], ["In", "4j", 0.5, 0, 0.0984]], "relaxed_in": "r²SCAN", "starting_structure": "a calculated one from the Alexandria database"}, "values": {"plasma_frequency_eV": 3.9, "rms_fermi_velocity_1e5_m_per_s": 5.26, "resistivity_times_mean_free_path_1e-16_ohm_m2": 18.4, "lowest_plasma_frequency_eV": 3.22, "highest_plasma_frequency_eV": 4.2, "resistivity_times_mean_free_path_along_best_axis_1e-16_ohm_m2": 14.7, "resistivity_times_mean_free_path_along_worst_axis_1e-16_ohm_m2": 33.0}, "ground_state": {"method": "r²SCAN", "program": "dft", "energy_above_hull_meV_per_atom": 24, "magnetic_order": "none"}, "notes_on_the_results": {"notes": ["The plasma frequency is 4.20 eV along a, 4.19 along b and 3.22 along c, with a root mean square of 3.90. On their own k-mesh, these sums have 0.61 states per eV and atom at the Fermi level.", "The resistivity times λ is 14.7 × 10⁻¹⁶ Ω m² along a, 15.5 along b and 33.0 along c, with a harmonic mean of 18.4.", "The remaining notes are on the crystal's structure and ground state.", "Another structure of this formula, one from Alexandria in space group Immm too but with its atoms arranged differently, lies 9 meV per atom below the crystal."]}, "run_times": {"this_property": ["r²SCAN single point with band energies, 7 runs (11 atoms, 144 k-points): from 13 s (bands at 57 k-points) to 48 s (bands at 320 k-points) on 16 vCPUs (AMD EPYC), summing to 3.8 min.", "BoltzTraP2, band interpolation and Boltzmann transport, 4 runs (11 atoms, 10 bands): from 4 s (57 irreducible k-points) to 9 s (335 irreducible k-points) on 4 vCPUs (Intel Xeon), summing to 24 s.", "Together these used 62 vCPU-minutes."]}}